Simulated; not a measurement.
{"formula": "Y2Ni3AlSi4", "space_group": "P-4m2", "property": "Bader charges", "method": {"name": "r²SCAN, with Bader's analysis of the density", "program": "our DFT code", "known_error": "In our tests on over 100 crystals, our DFT code's and VASP's mean charges of an element differed by 0.01 e in the median, and by about 0.3 e at most, in perchlorates, where our DFT code's match a calculation with all the electrons."}, "notes": ["Sites are numbered by element in the order of the structure's list, and are given only where an element's atoms differ by 0.05 e or more.", "A Bader charge is not an oxidation state: in a salt it's usually smaller, and in an alloy it also counts how the atoms share the space.", "Our own script averages the atoms' charges, and gives any maximum of the density on a bond between two like atoms of a non-metal or metalloid to those atoms.", "Electrons between the atoms, as in an electride, count as an atom's unless the density has a maximum there."], "values": {"mean_charges_e": {"Y": 1.7, "Ni": -0.91, "Al": 1.85, "Si": -0.63}, "charges_of_unlike_sites_e": {"Ni1": -0.6, "Ni2": -1.06, "Si1": 0.14, "Si2": 0.14, "Si3": -1.41}, "mean_basin_volumes_Å3": {"Y": 14.4, "Ni": 15.2, "Al": 6.8, "Si": 17.8}}, "structure": {"cell": {"a": 3.918, "c": 9.936}, "sites": [["Y", "2g", 0, 0.5, 0.261], ["Ni", "1a", 0, 0, 0], ["Ni", "2g", 0, 0.5, 0.6211], ["Al", "1b", 0.5, 0.5, 0], ["Si", "1c", 0.5, 0.5, 0.5], ["Si", "1d", 0, 0, 0.5], ["Si", "2g", 0, 0.5, 0.8506]], "relaxed_in": "r²SCAN", "starting_structure": "a calculated one from the Alexandria database"}, "ground_state": {"method": "r²SCAN", "program": "our DFT code", "energy_above_hull_meV_per_atom": 14, "magnetic_order": "none"}, "run_times": {"this_property": ["Our DFT code, r²SCAN single point with Bader charges (10 atoms, 588 k-points): 38 s on 4 vCPUs (AMD EPYC)."]}}